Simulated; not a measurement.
{"formula": "Ba3ZnIn4", "space_group": "Pmmn", "property": "orbital make-up of the electronic states", "method": {"name": "r²SCAN, with Löwdin's projections of the states", "program": "our DFT code", "known_error": "In our tests on 61 crystals, our DFT code and VASP agreed within 0.05 eV on a centre and 1 point on a share nine times in ten, but another choice of orbitals often changes a share by 10 to 60% of itself, and typically moves a centre by 0.1 eV, or by 0.3 for an early metal's d and 0.7 for a metal's p."}, "notes": ["Our DFT code projects the states on free atoms' orbitals, made orthogonal by Löwdin's method, and our own script averages over energy, so counts and shares are approximate.", "A shell's centre is the mean energy of the middle 80% of its filled states, over all its element's atoms, and its marks are the means around their 10% and 90% points. Its count includes its share of the bonds, so a formally empty shell has one too.", "In our tests against measurement (in arXiv:1505.05245 and arXiv:2007.11150), r²SCAN put the d states of Zn and Cd 1.6 to 3.2 eV too high.", "Energies are from the Fermi level, and states are counted down to −17 eV. A shell may have gaps between its marks, so its centre is a mean and needn't be a level. Weight in a distant band can pull a mark far out, and the centre too.", "Densities of states are of both spins, and are converged to about 5%, except beside narrow peaks and in dips. Those at the Fermi level are averaged over about 0.1 eV, so beside a steep edge they take in its tail.", "The rest of the states lies in shells that aren't named, such as most elements' outer s, or in no orbital, as between the atoms. Most metals' empty p shells aren't projected on, so their neighbours' counts and shares take in part of that weight.", "The empty d shell of Ba is projected on for the shares, and not for the counts.", "The d shell of Ba is wide enough to take in part of the neighbours' states, so its weight at the Fermi level can be too high.", "These states are calculated without spin–orbit coupling, which would split Ba 5p and In 5p."], "structure": {"origin_choice": 2, "cell": {"a": 6.46, "b": 13.107, "c": 6.585}, "sites": [["Ba", "2a", 0.25, 0.25, 0.0285], ["Ba", "4e", 0.25, 0.5071, 0.6892], ["Zn", "2b", 0.25, 0.75, 0.8276], ["In", "4e", 0.25, 0.6291, 0.1831], ["In", "4f", 0.0077, 0.25, 0.517]], "relaxed_in": "r²SCAN", "starting_structure": "a calculated one from the Alexandria database"}, "values": {"filled_shells": {"Ba 5p": {"electrons_per_atom": 6.0, "centre_eV": -14.27, "lower_mark_eV": -14.6, "upper_mark_eV": -14.0}, "Zn 3d": {"electrons_per_atom": 10.0, "centre_eV": -7.38, "lower_mark_eV": -7.5, "upper_mark_eV": -7.2}, "In 5s": {"electrons_per_atom": 1.4, "centre_eV": -5.05, "lower_mark_eV": -7.7, "upper_mark_eV": -2.0}, "In 5p": {"electrons_per_atom": 2.7, "centre_eV": -1.8, "lower_mark_eV": -6.5, "upper_mark_eV": -0.4}}, "states_at_the_fermi_level_per_eV_per_atom": 0.45, "mean_states_per_eV_per_atom_in_ranges_from_the_fermi_level": {"−1.5 to 0 eV": 0.71, "−0.3 to 0 eV": 0.36, "0 to 0.3 eV": 0.53, "0 to 1.5 eV": 0.52}, "shares_at_the_fermi_level_percent": {"Ba 5d": 51, "In 5p": 39, "In 5s": 2, "the rest": 8}, "states_at_the_fermi_level_per_eV_per_atom_of_its_element": {"Ba 5d": 0.61, "Zn 3d": 0.007, "In 5s": 0.018, "In 5p": 0.36}}, "ground_state": {"method": "r²SCAN", "program": "our DFT code", "energy_above_hull_meV_per_atom": 37, "magnetic_order": "none"}, "notes_on_the_results": {"notes": ["Within 1.5 eV of the Fermi level the density of states, per eV and atom and averaged over about 0.1 eV, is highest (1.15) at −0.80 eV. It stays above half of that from −1.08 to −0.33 eV. Within 1.5 eV of the Fermi level it is lowest (0.31) at +0.50 eV."]}, "run_times": {"this_property": ["Our DFT code, r²SCAN single point with density of states, 2 runs (16 atoms, 108 k-points, 500-point k-mesh for the density of states): 52 to 63 s each on 16 vCPUs (AMD EPYC).", "Of these, the runs added for the analysis of the shells (methods run: r²SCAN) used 14 vCPU-minutes.", "Of these, the runs added for the analysis of the Fermi level (methods run: r²SCAN) used 17 vCPU-minutes.", "A calculation may also rest on runs that weren't added for it."]}}